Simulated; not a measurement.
{"formula": "VRh3Pt2", "space_group": "Cmmm", "property": "electric field gradients and quadrupole couplings", "method": {"name": "r²SCAN", "program": "dft", "known_error": "These runs use's own PAW data, which differ from the ground state's."}, "notes": ["The gradients are for atoms at rest. Vzz is the tensor's principal value of largest size. A coupling is the size of eQVzz/h, for the isotope's tabulated quadrupole moment Q (Stone, IAEA, INDC(NDS)-0833, 2021). A site's number counts its element's sites in the structure's order.", "Spin–orbit coupling is left out, which can move the gradients at and beside Pt. In our tests it moved some heavy elements' by next to nothing, and Bi's in Bi₂Se₃ by over half."], "caution": "Some of these results are doubtful; see the notes after them.", "values": {"sites": {"V": {"Vzz_1e21_V_per_m2": 0.55, "asymmetry": 0.14, "isotope": "51V", "quadrupole_coupling_size_MHz": 0.695, "highest_NQR_line_MHz": 0.149}, "Rh1": {"Vzz_1e21_V_per_m2": 0.44, "asymmetry": 1.0}, "Rh2": {"Vzz_1e21_V_per_m2": 1.0, "asymmetry": 0.47}, "Pt1": {"Vzz_1e21_V_per_m2": -4.85, "asymmetry": 0.84, "Vzz_axis": "along c"}, "Pt2": {"Vzz_1e21_V_per_m2": 3.63, "asymmetry": 0.58, "Vzz_axis": "along c"}, "Pt3": {"Vzz_1e21_V_per_m2": 3.96, "asymmetry": 0.36, "Vzz_axis": "along c"}}}, "structure": {"cell": {"a": 3.865, "b": 11.582, "c": 7.568}, "sites": [["V", "4i", 0, 0.1582, 0], ["Rh", "4k", 0, 0, 0.2424], ["Rh", "8n", 0, 0.3283, 0.2287], ["Pt", "2b", 0.5, 0, 0], ["Pt", "2c", 0.5, 0, 0.5], ["Pt", "4j", 0, 0.1692, 0.5]], "relaxed_in": "r²SCAN", "starting_structure": "a calculated one from the Alexandria database"}, "ground_state": {"method": "r²SCAN", "program": "dft", "energy_above_hull_meV_per_atom": 61, "magnetic_order": "none"}, "notes_on_the_results": {"notes": ["At Pt2, a coarser mesh of k-points changes the gradient by 16%.", "At Pt3, a coarser mesh of k-points changes the gradient by 15%.", "By Löwdin's projections in the DFT code, Pt1's d orbitals hold 8.79 electrons, and dxy + dx²−y² − (dxz + dyz)/2 − dz² is −0.01, with z along the axis of Vzz; Pt2's d orbitals hold 8.93 electrons, and dxy + dx²−y² − (dxz + dyz)/2 − dz² is −0.04, with z along the axis of Vzz; Pt3's d orbitals hold 8.93 electrons, and dxy + dx²−y² − (dxz + dyz)/2 − dz² is −0.05, with z along the axis of Vzz. These counts move charge from anions to cations, so they compare only between sites with like neighbours, and to about 0.03 electron. A positive imbalance makes Vzz more positive, but uneven p orbitals, which aren't counted, often outweigh it.", "The gradient at Pt1, Pt2 and Pt3 is what is left of large parts that cancel.", "At V, Rh1 and Rh2, a coarser mesh of k-points may change the gradient by up to a quarter, or by 0.04 × 10²¹ V/m² where it is small.", "We haven't compared a gradient at Pt1, Pt2 and Pt3 with measurement, so the known error doesn't cover it.", "Where the asymmetry is near 1, Vzz's sign and axis say little."]}, "run_times": {"this_property": ["r²SCAN single point with electric field gradients (12 atoms, 1,080 k-points): 2.8 min on 4 vCPUs (Intel Xeon).", "r²SCAN single point with electric field gradients on a coarser k-mesh as a check (12 atoms, 540 k-points): 33 s on 4 vCPUs (Intel Xeon).", "r²SCAN single point (12 atoms, 540 k-points): 21 s on 16 vCPUs (Intel Xeon).", "Together these used 19 vCPU-minutes."]}}